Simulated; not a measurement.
{"formula": "RhGa", "space_group": "Pm-3m", "property": "relaxed structure and ground state", "method": {"name": "rVV10", "program": "VASP 6.6.1", "in_general": "The crystal is relaxed with density functional theory in VASP, a plane-wave PAW code, using rVV10, a nonlocal van der Waals functional, with spin. DFT starts from a learned potential's guess (PET-MAD or PET-OMat) where that lies near the starting structure, and from the starting structure too where the guess goes far. A few collinear magnetic orders are tried wherever a moment survives, and the relaxation keeps the starting symmetry unless such an order lowers it. All this is at 0 K, for perfectly ordered crystals, without zero-point energy, spin–orbit coupling or a Hubbard U. VASP gives the energies, forces and stresses, and our own optimiser moves the atoms and the cell, with the stress corrected for the finite cutoff."}, "structure": {"cell": {"a": 3.062}, "sites": [["Rh", "1a", 0, 0, 0], ["Ga", "1b", 0.5, 0.5, 0.5]], "relaxed_in": "rVV10", "starting_structure": "a measured one from the Crystallography Open Database", "before_relaxation": {"space_group": "Pm-3m", "cell": {"a": 3.003}, "sites": [["Rh", "1a", 0, 0, 0], ["Ga", "1b", 0.5, 0.5, 0.5]]}}, "values": {"volume_Å3_per_atom": 14.35, "density_g_per_cm3": 9.99, "formation_energy_eV_per_atom": -0.593, "band_gap_eV": 0.0, "magnetic_order": "none"}, "measured": ["Measured at an unlisted temperature: a = 3.003 Å (Schulz et al., Journal of Phase Equilibria, 1991; COD 1540930). The relaxed volume is 6.0% larger."], "notes_on_the_results": {"notes": ["Relaxed RhGa: space group Pm-3m, 2 atoms in the primitive cell, 14.35 Å³ per atom, 9.99 g/cm³", "Neighbours: Rh has 8 Ga at 2.65 Å and 6 Rh at 3.06 Å. Ga has 8 Rh at 2.65 Å and 6 Ga at 3.06 Å.", "Formation energy: −0.593 eV per atom, from fcc Rh (space group Fm-3m) and α-Ga (space group Cmce).", "Magnetism: no moments. No lower state came from starting with parallel spins.", "Band gap (rVV10): none, so it is a metal. The density of states at the Fermi level, averaged over about 0.1 eV, is 0.34 per eV per atom."]}, "run_times": {"this_calculation": ["VASP, rVV10 single point, 3 runs (2 atoms, light settings): from 13 s (1,372 k-points) to 32 s (1,372 k-points, spin-polarised) on 16 vCPUs, summing to 62 s.", "The learned potential PET-OMat, finite-difference Hessian to precondition DFT's relaxation, 2 runs (2 atoms): 8 to 10 s each on 4 vCPUs (Intel Xeon).", "VASP, rVV10 relaxation, 2 runs (2 atoms): 25 s (13×13×13 k-mesh, 2 steps) and 45 s (3,456 k-points, 3 steps) on 16 vCPUs.", "VASP, rVV10 single point with band energies (2 atoms, 1,458 k-points, bands at 140 k-points): 26 s on 16 vCPUs (AMD EPYC).", "Together these used 43 vCPU-minutes."]}}